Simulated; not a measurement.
{"formula": "Mg2CoH5", "space_group": "P4/nmm", "property": "surface energy and band edges", "of": {"face": "(1 0 0)", "termination": "2 H, with Mg2CoH at 1.06 Å beneath it as cut"}, "method": {"name": "r²SCAN on a slab, with HSE06 for the band edges that are marked so", "program": "dft", "known_error": "In our tests on ten faces, ionisation energies were on average 0.4 eV off in HSE06 and 0.8 in r²SCAN, and up to 1.1 and 1.7 too low (MgO), and seven faces' affinities 0.3 and 0.4 eV off on average, and up to 0.9 and 1.2; the surface energy is untested."}, "notes": ["The cut parts a slightly buckled plane of atoms, and a face that ends in the whole plane can have very different values.", "The cut breaks 34.6 Mg–H (2.17 to 2.36 Å) bonds per nm², for the two new faces together.", "The slab is bare and stoichiometric. A learned potential (PET-OMat) chose its cut and starting positions, from which r²SCAN relaxed it, with its middle held. A reconstruction may have been missed."], "caution": "Some of these results are doubtful; see the notes after them.", "values": {"surface_energy_J_per_m2": 0.88, "ionisation_energy_eV": 3.89, "electron_affinity_eV": 3.5, "ionisation_energy_hse06_eV": 4.29, "electron_affinity_hse06_eV": 2.97, "gap_at_face_eV": 0.39, "tensile_surface_stress_averaged_over_directions_N_per_m": 0.1, "outer_atoms_move_out_from_slab_middle_A": {"H": -0.1}}, "structure": {"origin_choice": 2, "cell": {"a": 4.415, "c": 6.542}, "sites": [["Mg", "2a", 0.75, 0.25, 0], ["Mg", "2b", 0.75, 0.25, 0.5], ["Co", "2c", 0.25, 0.25, 0.2422], ["H", "2c", 0.25, 0.25, 0.0062], ["H", "8j", 0.0092, 0.0092, 0.2704]], "relaxed_in": "r²SCAN", "starting_structure": "a calculated one from the Materials Project", "slab": {"atoms": 80, "thickness_A": 22.1, "surface_cell": {"a": 4.42, "b": 6.54, "gamma": 90.0}}}, "ground_state": {"method": "r²SCAN", "program": "dft", "energy_above_hull_meV_per_atom": 0, "magnetic_order": "none"}, "notes_on_the_results": {"notes": ["The band edges in HSE06 rest on its gap for the crystal, of 1.32 eV. If this gap lies between the filled and the empty d levels of Co, HSE06 may overstate it, since in pyrite it sets such levels over 1 eV farther apart than GW does (Zhang and Jiang, 2021, Front. Chem. 9, 747972).", "The remaining notes are on the crystal's structure and ground state.", "In r²SCAN, a gap as narrow as this crystal's is often half the real one, or less."]}, "run_times": {"this_property": ["The learned potential PET-OMat, first guess at the structure, which DFT may not use (16 atoms): 11 s on 4 vCPUs (AMD EPYC).", "The learned potential PET-OMat, screening and relaxations of candidate slabs, 3 runs (at most 128 atoms): from 85 s (1 face) to 5.0 min (12 faces) on 16 vCPUs, summing to 8.7 min.", "r²SCAN relaxation in a fixed cell, 8 runs (cell with vacuum): from 16 s (48 atoms, 20 k-points, 5 steps) to 56 s (128 atoms, 10 k-points, 4 steps) on 16 vCPUs (AMD EPYC), summing to 4.5 min.", "r²SCAN single point, 11 runs (cell with vacuum): from 11 s (48 atoms, 12 k-points) to 47 s (128 atoms, 21 k-points) on 16 vCPUs (AMD EPYC), summing to 4.4 min.", "r²SCAN single point, 4 runs: from 10 s (16 atoms, 280 k-points) to 17 s (48 atoms, 12 k-points, cell with vacuum) on 4 vCPUs (AMD EPYC), summing to 56 s.", "r²SCAN single point with band energies, 4 runs (cell with vacuum): from 34 s (80 atoms, 28 k-points, bands at 26 k-points) to 2.0 min (128 atoms, 21 k-points, bands at 21 k-points) on 16 vCPUs (AMD EPYC), summing to 4.6 min.", "r²SCAN single point with band energies, 2 runs (16 atoms, bands at 1 k-point): 7 s (108 k-points) and 7 s (245 k-points) on 4 vCPUs (AMD EPYC).", "HSE06 single point with band energies (16 atoms, 108 k-points, bands at 1 k-point): 11 s on 16 vCPUs (AMD EPYC).", "HSE06 single point, 4 runs (cell with vacuum): from 38 s (48 atoms, 12 k-points) to 2.9 min (80 atoms, 8 k-points) on 16 vCPUs (AMD EPYC), summing to 7.2 min.", "Together these used 8.0 vCPU-hours.", "These runs were for 4 cuts of its faces together."]}}